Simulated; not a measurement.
{"formula": "K5NpS6", "space_group": "C2/m", "property": "relaxed structure and formation energy", "method": {"name": "r²SCAN+rVV10", "program": "dft", "known_error": "On compounds of Pa to Cm in our tests, with or without rVV10, it missed over 50 measured formation enthalpies by 0.07 to 0.08 eV per atom and 147 volumes by 2.2% on average."}, "notes": ["A learned potential took the relaxation's first steps, and DFT finished it. No distortion of lower symmetry was looked for, except any that an order of spins or orbitals brings, so the crystal may be unstable against one.", "The values with spin–orbit coupling rest on a further run, with no atom moved. All the others leave it out. With Pa to Cm we haven't tested the coupling's effect on the formation energy against measurement, and it can differ much between functionals and between programs.", "The hull is built from a list of measured and predicted phases of these elements, in the same method. Most of those were relaxed by a learned potential and then loosely by DFT, which in a few left the potential's cell as it was.", "In our tests the cohesive energies of Th to Cm missed by up to 1 eV per atom.", "A label such as K1 counts that element's sites, in the structure's order.", "The formation energy is relative to bcc K, α-Np and orthorhombic S₈.", "Our list of phases has no other structure of this formula, so none was compared.", "Neptunium has no stable isotope, so this crystal is radioactive.", "With spin–orbit coupling a gap in r²SCAN+rVV10 is usually too narrow, so it needn't be nearer the real one than the gap without."], "caution": "Some of these results are doubtful; see the notes after them.", "structure": {"cell": {"a": 7.58, "b": 12.957, "c": 7.393, "beta": 110.25}, "sites": [["K", "2a", 0, 0, 0], ["K", "4g", 0, 0.3223, 0], ["K", "4h", 0, 0.1647, 0.5], ["Np", "2d", 0, 0.5, 0.5], ["S", "4i", 0.3033, 0, 0.7095], ["S", "8j", 0.2069, 0.3622, 0.71]], "relaxed_in": "r²SCAN+rVV10", "before_relaxation": {"source": "a calculated one from the Alexandria database", "space_group": "C2/m", "cell": {"a": 7.703, "b": 13.218, "c": 7.546, "beta": 110.62}, "sites": [["K", "2a", 0, 0, 0], ["K", "4g", 0, 0.3286, 0], ["K", "4h", 0, 0.1664, 0.5], ["Np", "2d", 0, 0.5, 0.5], ["S", "4i", 0.3027, 0, 0.7027], ["S", "8j", 0.2045, 0.3643, 0.7095]]}}, "values": {"formation_energy_eV_per_atom": -1.321, "energy_above_hull_meV_per_atom": 122, "cohesive_energy_eV_per_atom": 3.65, "band_gap_eV": 0.56, "gap_is_direct": true, "least_direct_gap_eV": 0.56, "density_g_per_cm3": 3.05, "volume_Å3_per_atom": 28.38, "magnetic_order": "none", "formation_energy_with_spin_orbit_eV_per_atom": -1.344, "band_gap_with_spin_orbit_eV": 0.4, "least_direct_gap_with_spin_orbit_eV": 0.44, "dimensions_of_bonding": 3, "is_polar": false, "nearest_neighbours_Å": {"Np–S": 2.49, "K–S": 3.07}, "neighbours": {"K1": "6 S (4 at 3.07 and 2 at 3.65 Å) [KS₆ octahedron, uneven bonds, angles 71 to 109°]", "K2": "6 S (2 at 3.11, 2 at 3.15 and 2 at 3.46 Å) [KS₆ octahedron, uneven bonds, angles 69 to 100°]", "K3": "6 S (2 at 3.12, 2 at 3.13 and 2 at 3.14 Å)", "Np": "6 S (2 at 2.49 and 4 at 2.52 Å) [NpS₆ octahedron]", "S1": "1 Np at 2.49 Å and 5 K (2 at 3.13, 2 at 3.15 and 1 at 3.65 Å)", "S2": "1 Np at 2.52 Å and 5 K at 3.07 to 3.46 Å"}, "lowest_mixture_of_other_formulas": [{"formula": "K2S2", "space_group": "P-62m", "share_of_atoms": 0.5, "formation_energy_eV_per_atom": -1.119, "structure_is_from": "the Materials Project"}, {"formula": "K2NpS3", "space_group": "C2/m", "share_of_atoms": 0.5, "formation_energy_eV_per_atom": -1.769, "structure_is_from": "Alexandria"}], "energy_above_that_mixture_meV_per_atom": 122}, "notes_on_the_results": {"notes": ["With a gap as narrow as this crystal's, r²SCAN+rVV10 can put the wrong valley lowest, as it does in Ge.", "The relaxed crystal is itself among the listed phases, one from Alexandria.", "No moments survive from a start with parallel spins. The first, coarse run had moments, which died in the relaxation.", "The band gap is direct, at the zone-boundary point k = (0.5, 0.5, −0.5). The conduction bands are as low at the zone-boundary point k = (0, 1, 0.5), to within 0.01 eV. Here k is in the reciprocal axes of the conventional cell.", "Spin–orbit coupling changes the gap by at most a third, and on average narrows the direct gaps by under a third of the least one, so the bands are taken not to be inverted by it.", "At its size, the gap in r²SCAN+rVV10 is typically 20 to 40% too narrow, by our tests, and can be under half the real one."]}, "run_times": {"relaxation_and_ground_state": ["The learned potential PET-OMat, first guess at the structure, which DFT may not use (12 atoms): 8 s on 4 vCPUs (AMD EPYC).", "r²SCAN+rVV10 single point, 2 runs (12 atoms): 37 s (36 k-points) and 57 s (3×3×3 k-mesh, spin-polarised) on 4 vCPUs (Intel Xeon).", "r²SCAN+rVV10 single point, 3 runs (12 atoms): from 20 s (5×5×5 k-mesh) to 69 s (3×3×3 k-mesh, spin-polarised) on 16 vCPUs (Intel Xeon), summing to 1.8 min.", "r²SCAN+rVV10 relaxation, 2 runs (12 atoms, 5×5×5 k-mesh, spin-polarised, 6 steps): 2.9 to 3.2 min each on 16 vCPUs (Intel Xeon).", "r²SCAN+rVV10 single point with band energies, 3 runs (12 atoms, 80 k-points): from 16 s (bands at 42 k-points) to 36 s (bands at 148 k-points) on 16 vCPUs (Intel Xeon), summing to 71 s.", "r²SCAN+rVV10+SOC single point with band energies, 2 runs (12 atoms, 36 k-points): 81 s (bands at 10 k-points) and 7.5 min (with a search for the band edges over many further k-points) on 16 vCPUs (Intel Xeon).", "Together these used 4.9 vCPU-hours."]}}